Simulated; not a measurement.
{"formula": "K3AgHf3S8", "space_group": "R-3m", "property": "spin–orbit splittings at the band edges", "method": {"name": "r²SCAN with spin–orbit coupling", "program": "dft", "known_error": "In our tests on 11 semiconductors with no atom heavier than tellurium, r²SCAN's split-off energies were typically 5% under the measured ones (in Carrier and Wei, arXiv:cond-mat/0403409), while its gaps are usually too narrow, and its spin splittings have had only one test against measurement (Sakano et al., arXiv:1205.3005)."}, "notes": ["The bands, and so the gap, were made self-consistent with spin–orbit coupling, with no atom moved.", "The crystal has an inversion, which with time reversal keeps every level twofold, so no band's spins are split.", "Coordinates of k are in the reciprocal axes of the conventional cell.", "The remaining notes are on the crystal's structure and ground state.", "r²SCAN puts Cu's and Ag's filled d levels too high, so such a compound's gap is typically 0.6 to 1.1 eV too narrow, and can close."], "values": {"r²SCAN_gap_without_the_coupling_eV": 0.39, "r²SCAN_gap_with_the_coupling_eV": 0.36, "valence_top_at": "zone-boundary point k = (0, 0.5, 1)", "conduction_bottom_at": "Γ", "valence_spin_splitting_meV": 0, "valence_spin_splitting_coefficient_α_eV_Å": 0, "conduction_split_off_energy_eV": 0.062, "conduction_spin_splitting_meV": 0, "conduction_spin_splitting_coefficient_α_eV_Å": 0}, "structure": {"cell": {"a": 7.58, "c": 21.935}, "sites": [["K", "9d", 0.5, 0, 0.5], ["Ag", "3a", 0, 0, 0], ["Hf", "9e", 0.5, 0, 0], ["S", "6c", 0, 0, 0.2676], ["S", "18h", 0.1544, 0.8456, 0.6022]], "relaxed_in": "r²SCAN", "starting_structure": "a calculated one from the Alexandria database"}, "ground_state": {"method": "r²SCAN", "program": "dft", "energy_above_hull_meV_per_atom": 67, "magnetic_order": "none"}, "notes_on_the_results": {"notes": ["Without the coupling, the conduction edge at Γ has three levels within 49 meV. With it, the second pair of levels there lies 26 meV higher than the first, and the third 89 meV higher. That fits one threefold level which the crystal field has split, with a split-off energy of 62 meV, though the levels' orbitals weren't examined.", "Without the coupling, the valence edge isn't a threefold level that lies clear of the other bands, so it gets no split-off energy."]}, "run_times": {"this_property": ["r²SCAN+SOC single point with band energies (15 atoms, 50 k-points, with a search for the band edges over many further k-points): 21 s on 16 vCPUs (Intel Xeon)."]}}